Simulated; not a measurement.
{"formula": "Mg3Ir", "space_group": "Pnma", "property": "orbital make-up of the electronic states", "method": {"name": "r²SCAN, with Löwdin's projections of the states", "program": "our DFT code", "known_error": "In our tests on 61 crystals, our DFT code and VASP agreed within 0.05 eV on a centre and 1 point on a share nine times in ten, but another choice of orbitals often changes a share by 10 to 60% of itself, and typically moves a centre by 0.1 eV, or by 0.3 for an early metal's d and 0.7 for a metal's p."}, "notes": ["Our DFT code projects the states on free atoms' orbitals, made orthogonal by Löwdin's method, and our own script averages over energy, so counts and shares are approximate.", "A shell's centre is the mean energy of the middle 80% of its filled states, over all its element's atoms, and its marks are the means around their 10% and 90% points. Its count includes its share of the bonds, so a formally empty shell has one too.", "Energies are from the Fermi level, and states are counted down to −12 eV. A shell may have gaps between its marks, so its centre is a mean and needn't be a level. Weight in a distant band can pull a mark far out, and the centre too.", "Densities of states are of both spins, and are converged to about 5%, except beside narrow peaks and in dips. Those at the Fermi level are averaged over about 0.1 eV, so beside a steep edge they take in its tail.", "These states are calculated without spin–orbit coupling, which would split Ir 5d."], "caution": "Some of these results are doubtful; see the notes after them.", "values": {"filled_shells": {"Ir 5d": {"electrons_per_atom": 8.9, "centre_eV": -2.27, "lower_mark_eV": -3.3, "upper_mark_eV": -1.4}}, "states_at_the_fermi_level_per_eV_per_atom": 0.32, "mean_states_per_eV_per_atom_in_ranges_from_the_fermi_level": {"−1.5 to 0 eV": 0.36, "−0.3 to 0 eV": 0.32, "0 to 0.3 eV": 0.34, "0 to 1.5 eV": 0.38}, "shares_at_the_fermi_level_percent": {"Ir 5d": 24, "the rest": 76}, "states_at_the_fermi_level_per_eV_per_atom_of_its_element": {"Ir 5d": 0.31}}, "structure": {"cell": {"a": 7.478, "b": 8.05, "c": 5.021}, "sites": [["Mg", "4c", 0.0221, 0.25, 0.0789], ["Mg", "8d", 0.1702, 0.0668, 0.5919], ["Ir", "4c", 0.367, 0.25, 0.9336]], "relaxed_in": "r²SCAN", "starting_structure": "a calculated one from the Alexandria database"}, "ground_state": {"method": "r²SCAN", "program": "our DFT code", "energy_above_hull_meV_per_atom": 24, "magnetic_order": "none"}, "notes_on_the_results": {"notes": ["Within 1.5 eV of the Fermi level the density of states, per eV and atom and averaged over about 0.1 eV, is highest (0.77) at the lower end of that range. Within 1.5 eV of the Fermi level it is lowest (0.24) at +1.05 eV.", "The rest of the states lies in shells that aren't named, such as most elements' outer s, or in no orbital, as between the atoms. At the Fermi level it is so large that the named shells are a poor description. Most metals' empty p shells aren't projected on, so their neighbours' counts and shares take in part of that weight.", "The remaining notes are on the crystal's structure and ground state.", "Started from a learned potential's guess instead, DFT relaxes the crystal into another form, with space group P6_3/mmc and 18.40 Å³ per atom, which is 9 meV per atom lower.", "The crystal lies 24 meV per atom above another structure of this formula, one from the Materials Project in space group P6_3cm."]}, "run_times": {"this_property": ["Our DFT code, r²SCAN single point with density of states (16 atoms, 175 k-points, 936-point k-mesh for the density of states): 23 s on 16 vCPUs (AMD EPYC)."]}}